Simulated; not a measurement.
{"formula": "TaFeNiIr", "space_group": "Pmmm", "property": "magnetic ground state among collinear orders", "method": {"name": "r²SCAN", "program": "dft", "known_error": "On metals of V to Ni other than oxides and halides in our tests, it told rightly whether a magnet has a net moment or is an antiferromagnet in 82 of 96, made strong magnets' net moments 14% too large on average, and gave moments to 13 of 22 that have no magnetic order. Its competing phases and elements may have used any of our builds. Put on one zero, their energies agreed within 0.13 meV per atom in nine of ten, but about one magnetic run in fifty ended in another state."}, "notes": ["The moments are spins alone, and a site's is that within a sphere whose radius is about 0.4 of its atom's shortest bond.", "The values with spin–orbit coupling rest on a further run, with no atom moved and the spins started along c. All the others leave it out.", "Moments that are too large can reverse the polarisation's sign, as they do in iron.", "r²SCAN puts the magnetic metals Cr, Fe and Co too low in energy beside many of their compounds, so one that has been made can seem unstable, most of all where that element is among its competing phases.", "In our tests r²SCAN made most magnetic metals' net moments too large, a few by over half. A weak moment can be several times too large, and even a large one may not be real."], "caution": "Some of these results are doubtful; see the notes after them.", "values": {"magnetic_order": "ferromagnetic", "kind_of_order_is_decided_in_this_method": true, "net_moment_μB_per_formula_unit": 1.85, "magnetisation_T": 0.41, "site_moments_μB": {"Ta": -0.34, "Fe": 2.35, "Ni": 0.05, "Ir": 0.12}, "spin_polarisation_at_fermi_level_percent": -69, "with_spin_orbit": {"sizes_of_spin_moments_μB": {"Ta": 0.33, "Fe": 2.35}, "net_spin_moment_μB_per_formula_unit": 1.87}, "without_it_on_the_same_k_points": {"sizes_of_spin_moments_μB": {"Ta": 0.34, "Fe": 2.35}, "net_spin_moment_μB_per_formula_unit": 1.85}, "list_of_orders": [{"order": "parallel spins", "energy_meV_per_magnetic_atom": 0}, {"order": "spins opposed in none of the Fe–Fe pairs at 3.74 Å and 1/4 at 3.78 Å", "energy_meV_per_magnetic_atom": 39}, {"order": "spins opposed in none of the Fe–Fe pairs at 3.74 Å and half at 3.78 Å", "energy_meV_per_magnetic_atom": 71}, {"order": "spins opposed in all of the Fe–Fe pairs at 3.74 Å and none at 3.78 Å", "energy_meV_per_magnetic_atom": 126}]}, "structure": {"cell": {"a": 3.74, "b": 3.779, "c": 3.773}, "sites": [["Ta", "1a", 0, 0, 0], ["Fe", "1f", 0.5, 0.5, 0], ["Ni", "1d", 0.5, 0, 0.5], ["Ir", "1g", 0, 0.5, 0.5]], "relaxed_in": "r²SCAN", "starting_structure": "a calculated one from the Alexandria database"}, "ground_state": {"method": "r²SCAN", "program": "dft", "energy_above_hull_meV_per_atom": 40}, "notes_on_the_results": {"notes": ["By their coarse meshes of k-points, the list's energies can be several meV off.", "The polarisation is averaged over about 0.1 eV, and is negative since it favours the minority spin.", "The opposed moments on Ta are too small to count in the order's name, and over 0.5 μB they would make it ferrimagnetic.", "This is the lowest state found from 15 collinear starts. The list's distances and energies, per Fe, are from rougher runs with fewer k-points, on the structure relaxed from parallel spins. With the two compared states relaxed and with the full k-points, the best other state of short period (spins opposed in none of the pairs at 3.74 Å and half at 3.78 Å) lies 66 meV per Fe higher. An order that turns over less often, as with two layers up and two down, or unevenly, as with one spin in four, lies closer to parallel spins, at +39 meV per Fe with the full k-points, but isn't counted as the best other state. The list leaves out further states, from +145 up."]}}